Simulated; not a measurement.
{"formula": "MoRh4Pt4", "space_group": "I4/mmm", "property": "optical response and colour of a metal", "method": {"name": "r²SCAN", "program": "dft", "known_error": "In our tests on 21 metals, its reflectance near 633 nm missed the measured one by 4 percentage points in the median, but by 19 to 28 in copper, TiN and AuAl₂, and in an earlier test by 38 in VN."}, "notes": ["The spectrum is that of independent particles, without local fields or spin–orbit coupling. The free electrons' damping isn't calculated, but taken as 0.1 eV. The transitions between bands are smeared by 0.1 eV, and their lifetimes, which would smooth peaks and dips, are left out.", "A reflectance is a flat surface's at normal incidence, and the colour is that of its mirror reflection in daylight. They and ε are means over polarisations. The film is free-standing and has that mean ε, and the sunlight is AM1.5G. The sphere is far smaller than the wavelength, and a value for a range is a mean over photon energy.", "The lowest plasmon is taken as the first energy at which ε₁ rises through zero with an ε₂ under 2, or under 5 if that zero is sharp."], "structure": {"cell": {"a": 8.196, "c": 3.893}, "sites": [["Mo", "2a", 0, 0, 0], ["Rh", "8i", 0.3316, 0, 0], ["Pt", "8h", 0.336, 0.336, 0]], "relaxed_in": "r²SCAN", "starting_structure": "a guess, made by putting other elements into another crystal's structure, and relaxing or resizing it with learned potentials"}, "values": {"unscreened_plasma_energy_of_free_electrons_eV": 5.57, "least_unscreened_plasma_energy_over_polarisations_eV": 5.47, "polarisation_of_plasmon_and_onset": "none, as they are those of the mean ε", "lowest_plasmon_eV": null, "interband_onset_eV": null, "reflectance_percent": {"450 nm": 74, "550 nm": 76, "633 nm": 76, "650 nm": 76}, "permittivity_at_633_nm": {"ε1": -26, "ε2": 42}, "interband_ε2": {"0.5 eV": 119, "0.75 eV": 104, "1 eV": 89, "1.25 eV": 84, "1.5 eV": 69, "2 eV": 41, "3 eV": 19, "5 eV": 4.8}, "plasmonic_quality_−ε1/ε2_at_633_nm": 0.63, "colour_CIELAB": {"L*": 90, "a*": 0, "b*": 2, "C*": 2}, "sunlight_absorbed_by_an_opaque_piece_percent": 23, "daylight_through_a_10_nm_film_percent": 9, "width_of_hyperbolic_range_eV": 0.0, "absorption_of_a_small_sphere_in_water_um2_per_um3": {"400 to 700 nm": 6.9, "700 to 1350 nm": 1.8}, "mean_interband_ε2_from_800_to_2500_nm": 90}, "ground_state": {"method": "r²SCAN", "program": "dft", "energy_above_hull_meV_per_atom": 9, "magnetic_order": "none"}, "notes_on_the_results": {"notes": ["The free electrons' plasma energy is 5.57 eV (5.5 across c and 5.8 along c). The mean ε₁ first rises through zero at 8.80 eV, but with an ε₂ of 2.7 that is too damped to count as a plasmon. With such a loss a zero counts only if its width is under a fifth of its energy, and this one's width is 5.02 eV. The mean ε has no plasmon up to 24 eV.", "The mean ε₂ of the transitions between bands is already over 1 at 0.3 eV, the lowest energy that is looked at, so no onset is given.", "At 633 nm, depending on the polarisation, it reflects 78% across c and 73% along c, a contrast of 5 points.", "The absorption of a small sphere of it in water has no strong, clear peak between 0.5 and 5 eV, but rises to 79 μm² per μm³ by 5 eV. The sphere's plasmon needs ε₁ near −3.5 and a small ε₂."]}, "run_times": {"this_property": ["r²SCAN single point with independent-particle optics (9 atoms, 648 k-points, 167 bands, k·p interpolation between the k-points): 2.2 min on 4 vCPUs (AMD EPYC)."]}}